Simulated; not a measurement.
{"formula": "WMo2Se6", "space_group": "P3m1", "property": "relaxed structure and formation energy", "method": {"name": "r²SCAN+rVV10", "program": "dft", "known_error": "On layered crystals in our tests, it missed measured formation enthalpies by 0.08 eV per atom and volumes by 1.9% on average. Its competing phases and elements may have used any of our builds. Put on one zero, their energies agreed within 0.13 meV per atom in nine of ten, but about one magnetic run in fifty ended in another state."}, "notes": ["A learned potential took the relaxation's first steps, and DFT finished it. No distortion of lower symmetry was looked for, except any that an order of spins or orbitals brings, so the crystal may be unstable against one.", "The values with spin–orbit coupling rest on a further run, with no atom moved. All the others leave it out.", "The hull is built from a list of measured and predicted phases of these elements, in the same method. Most of those were relaxed by a learned potential and then loosely by DFT, which in a few left the potential's cell as it was.", "In our tests the cohesive energies of 22 transition metals missed by 0.4 eV per atom on average, and a compound carries its elements' errors in proportion.", "A label such as Mo1 counts that element's sites, in the structure's order.", "The formation energy is relative to bcc W, bcc Mo and trigonal Se."], "caution": "Some of these results are doubtful; see the notes after them.", "structure": {"cell": {"a": 3.303, "c": 20.275}, "sites": [["W", "1a", 0, 0, 0], ["Mo", "1a", 0, 0, 0.3535], ["Mo", "1b", "1/3", "2/3", 0.6765], ["Se", "1a", 0, 0, 0.5947], ["Se", "1a", 0, 0, 0.7583], ["Se", "1b", "1/3", "2/3", 0.0821], ["Se", "1b", "1/3", "2/3", 0.2718], ["Se", "1b", "1/3", "2/3", 0.4353], ["Se", "1b", "1/3", "2/3", 0.9179]], "relaxed_in": "r²SCAN+rVV10", "before_relaxation": {"source": "a calculated one from the Alexandria database", "space_group": "P3m1", "cell": {"a": 3.323, "c": 21.982}, "sites": [["W", "1a", 0, 0, 0], ["Mo", "1a", 0, 0, 0.3524], ["Mo", "1b", "1/3", "2/3", 0.6758], ["Se", "1a", 0, 0, 0.5997], ["Se", "1a", 0, 0, 0.7519], ["Se", "1b", "1/3", "2/3", 0.0765], ["Se", "1b", "1/3", "2/3", 0.2763], ["Se", "1b", "1/3", "2/3", 0.4286], ["Se", "1b", "1/3", "2/3", 0.9235]]}}, "values": {"formation_energy_eV_per_atom": -0.699, "energy_above_hull_meV_per_atom": 9, "cohesive_energy_eV_per_atom": 4.77, "band_gap_eV": 1.08, "gap_is_direct": false, "least_direct_gap_eV": 1.37, "density_g_per_cm3": 7.37, "volume_Å3_per_atom": 21.28, "magnetic_order": "none", "formation_energy_with_spin_orbit_eV_per_atom": -0.689, "band_gap_with_spin_orbit_eV": 1.02, "least_direct_gap_with_spin_orbit_eV": 1.12, "dimensions_of_bonding": 2, "is_polar": true, "nearest_neighbours_Å": {"Mo–Se": 2.53, "W–Se": 2.53}, "neighbours": {"W": "6 Se at 2.53 Å and 6 W at 3.30 Å [WSe₆ trigonal prism]", "Mo1 and Mo2": "6 Se at 2.53 Å and 6 Mo at 3.30 Å [MoSe₆ trigonal prism]", "Se1, Se2, Se4 and Se5": "3 Mo at 2.53 Å", "Se3 and Se6": "3 W at 2.53 Å"}, "lowest_mixture_of_other_formulas": [{"formula": "MoSe2", "space_group": "R3m", "share_of_atoms": 0.5, "formation_energy_eV_per_atom": -0.754, "structure_is_from": "the Materials Project"}, {"formula": "W2MoSe6", "space_group": "Cmcm", "share_of_atoms": 0.5, "formation_energy_eV_per_atom": -0.663, "structure_is_from": "our own calculations"}], "energy_above_that_mixture_meV_per_atom": 9}, "notes_on_the_results": {"notes": ["In a separate calculation of its elastic constants at 0 K, a strain lowered the structure's energy, so it came out mechanically unstable. These values are for it undistorted.", "Through its 6 Se, W shares edges with 6 W. Through its 6 Se, each Mo shares edges with 6 Mo.", "The strongest bonds, judged by their lengths, form layers, and the shortest contact between those is Se–Se at 3.75 Å.", "Another structure of this formula, one from the Materials Project in space group P3m1 too but with its atoms arranged differently, lies 16 meV per atom above the crystal.", "No moments survive from a start with parallel spins.", "The band gap is indirect, from A to a point near k = (0.18, 0.18, 0). The least direct gap lies at H. Here k is in the reciprocal axes of the conventional cell.", "At its size, the gap in r²SCAN+rVV10 is typically 20 to 40% too narrow, by our tests, and can be under half the real one."]}, "run_times": {"relaxation_and_ground_state": ["The learned potential PET-MAD, first guess at the structure, which DFT may not use (9 atoms): 11 s on 4 vCPUs (Intel Xeon).", "r²SCAN+rVV10 single point, 2 runs (9 atoms): 7 s (36 k-points) and 22 s (98 k-points, spin-polarised) on 4 vCPUs (AMD EPYC).", "r²SCAN+rVV10 relaxation, 2 runs (9 atoms, 98 k-points): 14 s (2 steps) and 25 s (7 steps) on 4 vCPUs (AMD EPYC).", "r²SCAN+rVV10 relaxation (9 atoms, 242 k-points, 2 steps): 9 s on 16 vCPUs (AMD EPYC).", "r²SCAN+rVV10 single point with band energies, 2 runs (9 atoms, 98 k-points): 12 s (bands at 20 k-points) and 34 s (bands at 47 k-points) on 4 vCPUs (AMD EPYC).", "r²SCAN+rVV10+SOC single point with band energies (9 atoms, 36 k-points, bands at 11 k-points): 12 s on 16 vCPUs (AMD EPYC).", "Together these used 14 vCPU-minutes."]}}